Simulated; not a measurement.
{"formula": "Sc5CoNi2In2", "space_group": "P4/mbm", "property": "altermagnetism and spin splitting", "method": {"name": "r²SCAN", "program": "dft", "known_error": "Its classing of a given order agreed with a second analysis for all 137 antiferromagnets in our tests, and r²SCAN overstated the largest splitting by 40% in the one metal that we set against photoemission (Yang et al., arXiv:2405.12575)."}, "notes": ["The remaining notes are on the crystal's structure and ground state.", "r²SCAN puts the magnetic metals Cr, Fe and Co too low in energy beside many of their compounds, so one that has been made can seem unstable, most of all where that element is among its competing phases.", "r²SCAN can give a metal moments that are too large, or that the real one lacks, and can choose the wrong order."], "values": {"is_altermagnet": true, "largest_spin_moment_within_a_sphere_μB": 1.28, "wave_type": "g", "mean_splitting_in_the_top_1_eV_of_filled_states_eV": 0.022, "mean_splitting_in_the_bottom_1_eV_of_empty_states_eV": 0.015, "largest_splitting_in_those_filled_states_eV": 0.138, "largest_spin_polarisation_of_a_current_percent": 0, "is_clearly_below_other_sorts_of_order": false, "best_other_order_less_best_altermagnet_meV_per_magnetic_atom": 2.3}, "structure": {"cell": {"a": 10.801, "c": 3.205}, "sites": [["Sc", "2c", 0, 0.5, 0.5], ["Sc", "8j", 0.0641, 0.1953, 0.5], ["Co", "2a", 0, 0, 0], ["Ni", "4g", 0.3681, 0.8681, 0], ["In", "4g", 0.1764, 0.6764, 0]], "relaxed_in": "r²SCAN", "starting_structure": "a calculated one from the Alexandria database"}, "ground_state": {"method": "r²SCAN", "program": "dft", "energy_above_hull_meV_per_atom": 90, "magnetic_order": "antiferromagnetic"}, "notes_on_the_results": {"notes": ["In the calculated order, spins are parallel out to 6.41 Å, and opposed in all of the Co–Co pairs at 7.64 Å and in all at 8.28 Å. The real crystal's pattern can be another.", "It is an altermagnet, of g-wave type. No translation or inversion takes one spin's atoms to the other's, but a twofold rotation does. So the two spins' bands are split, with a sign that changes across four surfaces through Γ. Of the orders that were searched, the best that isn't an altermagnet lies 4.4 meV per Co higher. That compares the best order of each sort on the structure and k-points of the search's rougher runs, and so leaves out what each gains by relaxing. The two oppose about the same shares of the near pairs of spins, so a list of orders by those shares may show them as one. An order that alternates from cell to cell is no altermagnet. For each of the 5 distinct ways to double the cell, the one that is most like this order was also run, with no atom moved from this order's own relaxed structure. The lowest of those, which alternates across the (110) planes, lies within 4 meV per Co of it, which is too close to rank. The energy that is given for the best other order counts the lowest of the doubled cells too.", "The splittings leave out spin–orbit coupling, and are between each band and the same band of the other spin at its k-point. A mean splitting is over a mesh of 251 k-points that is skewed to keep off the planes where symmetry allows no splitting. The largest splitting found in the top 1 eV of the filled states is 0.14 eV, between −0.30 and −0.16 eV from the Fermi level, at a point near k = (0.26, 0.09, 0.05). Bands are paired in order of energy, which understates a splitting where they cross. By its symmetry, a current is unpolarised in every direction. Here k is in the reciprocal axes of the conventional cell."]}, "run_times": {"this_property": ["r²SCAN single point with band energies (20 atoms, 256 k-points, bands at 125 k-points, spin-polarised): 2.3 min on 16 vCPUs (Intel Xeon).", "r²SCAN single point, 6 runs (spin-polarised): from 33 s (20 atoms, 96 k-points) to 2.5 min (40 atoms, 48 k-points) on 16 vCPUs (Intel Xeon), summing to 8.4 min.", "Together these used 2.9 vCPU-hours."]}}